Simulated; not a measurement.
{"formula": "HfTiO4", "space_group": "P-1", "property": "electric field gradients and quadrupole couplings", "method": {"name": "r²SCAN", "program": "dft", "known_error": "In our tests on 74 crystals, 83 quadrupole couplings of various elements lay typically 10% from the measured ones, and within 25% four times in five, though small ones can be far off."}, "notes": ["The gradients are for atoms at rest. Vzz is the tensor's principal value of largest size. A coupling is the size of eQVzz/h, for the isotope's tabulated quadrupole moment Q (Stone, IAEA, INDC(NDS)-0833, 2021). A site's number counts its element's sites in the structure's order.", "Spin–orbit coupling is left out, which can move the gradients at and beside Hf. In our tests it moved some heavy elements' by next to nothing, and Bi's in Bi₂Se₃ by over half.", "The remaining notes are on the crystal's structure and ground state.", "In a wide-gap oxide of Ti, V, Nb, Ta, Mo or W, the gap in r²SCAN is typically 0 to 15% below the measured edge of absorption, by our tests."], "caution": "Some of these results are doubtful; see the notes after them.", "values": {"sites": {"Hf": {"Vzz_1e21_V_per_m2": -17.6, "asymmetry": 0.91, "isotope": "177Hf", "quadrupole_coupling_size_MHz": 1436, "highest_NQR_line_MHz": 280}, "Ti": {"Vzz_1e21_V_per_m2": -4.9, "asymmetry": 0.33, "Vzz_axis": "at 66° to its shortest bond (to O)", "isotope": "49Ti", "quadrupole_coupling_size_MHz": 29.3, "highest_NQR_line_MHz": 6.2}, "O1": {"Vzz_1e21_V_per_m2": -2.55, "asymmetry": 0.39, "isotope": "17O", "quadrupole_coupling_size_MHz": 1.58, "highest_NQR_line_MHz": 0.46}, "O2": {"Vzz_1e21_V_per_m2": -2.56, "asymmetry": 0.57, "isotope": "17O", "quadrupole_coupling_size_MHz": 1.58, "highest_NQR_line_MHz": 0.449}, "O3": {"Vzz_1e21_V_per_m2": 1.43, "asymmetry": 0.74, "isotope": "17O", "quadrupole_coupling_size_MHz": 0.885, "highest_NQR_line_MHz": 0.245}, "O4": {"Vzz_1e21_V_per_m2": 1.82, "asymmetry": 0.5, "isotope": "17O", "quadrupole_coupling_size_MHz": 1.13, "highest_NQR_line_MHz": 0.324}}}, "structure": {"cell": {"a": 4.88, "b": 5.021, "c": 5.354, "alpha": 94.65, "beta": 92.22, "gamma": 94.22}, "sites": [["Hf", "2i", 0.0248, 0.2801, 0.2184], ["Ti", "2i", 0.473, 0.2427, 0.6911], ["O", "2i", 0.218, 0.0831, 0.8826], ["O", "2i", 0.2474, 0.5915, 0.0779], ["O", "2i", 0.2557, 0.524, 0.5628], ["O", "2i", 0.291, 0.0434, 0.3849]], "relaxed_in": "r²SCAN", "starting_structure": "an ordered model of a disordered alloy, made by putting other elements into a structure from the Materials Project or the Crystallography Open Database and relaxing it with the learned potential PET-OMat"}, "ground_state": {"method": "r²SCAN", "program": "dft", "energy_above_hull_meV_per_atom": 16, "magnetic_order": "none"}, "notes_on_the_results": {"notes": ["Where the asymmetry is near 1, Vzz's sign and axis say little."]}, "run_times": {"this_property": ["r²SCAN single point with electric field gradients (12 atoms, 320 k-points): 11 s on 16 vCPUs (AMD EPYC)."]}}